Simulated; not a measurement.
{"formula": "KLiMgS2", "space_group": "I-4m2", "property": "spin–orbit splittings at the band edges", "method": {"name": "r²SCAN with spin–orbit coupling", "program": "dft", "known_error": "In our tests on 11 semiconductors with no atom heavier than tellurium, r²SCAN's split-off energies were typically 5% under the measured ones (in Carrier and Wei, arXiv:cond-mat/0403409), while its gaps are usually too narrow, and its spin splittings have had only one test against measurement (Sakano et al., arXiv:1205.3005)."}, "notes": ["The bands, and so the gap, were made self-consistent with spin–orbit coupling, with no atom moved.", "Coordinates of k are in the reciprocal axes of the conventional cell.", "The remaining notes are on the crystal's structure and ground state.", "The gap in r²SCAN is typically 20 to 30% too narrow, by our tests."], "structure": {"cell": {"a": 4.086, "c": 13.317}, "sites": [["K", "2a", 0, 0, 0], ["Li", "2c", 0, 0.5, 0.25], ["Mg", "2d", 0, 0.5, 0.75], ["S", "4e", 0, 0, 0.3508]], "relaxed_in": "r²SCAN", "starting_structure": "a calculated one, made by putting other elements into a structure from the Materials Project or the Crystallography Open Database and relaxing it with the learned potential PET-OMat"}, "values": {"r²SCAN_gap_without_the_coupling_eV": 3.8, "r²SCAN_gap_with_the_coupling_eV": 3.79, "valence_top_at": "near k = (0.19, 0.19, 0)", "conduction_bottom_at": "Γ", "valence_spin_splitting_meV": 14, "conduction_spin_splitting_meV": 0, "conduction_spin_splitting_coefficient_α_eV_Å": "under 0.05"}, "ground_state": {"method": "r²SCAN", "program": "dft", "energy_above_hull_meV_per_atom": 0, "magnetic_order": "none"}, "notes_on_the_results": {"notes": ["Without the coupling, neither edge is a threefold level that lies clear of the other bands, so no split-off energy is given.", "Spins at the valence edge: the band's two branches lie 14 meV apart. The edge is a valley away from the k-points at which time reversal makes them meet, so it has no linear coefficient.", "Spins at the conduction edge: the band's two branches lie within 1 meV of each other. Near Γ they have no splitting that is linear in k, or one with a coefficient under 0.05 eV Å."]}, "run_times": {"this_property": ["r²SCAN+SOC single point with band energies (5 atoms, 100 k-points, with a search for the band edges over many further k-points): 12 s on 16 vCPUs (Intel Xeon)."]}}